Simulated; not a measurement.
{"material": "amorphous SiO₂/largely crystalline HfO₂ with an oxide layer of 50% La and 50% Sr", "family": "dipole layers between amorphous silica and largely crystalline hafnia", "design": {"dopant": "La", "codopant": "Sr", "share": 50}, "added_cations_1e14_per_cm2": {"La": 3.63, "Sr": 3.63}, "method": "Learned potentials made this structure. NEP89 quenched the two films, and PET-MAD relaxed them, and then, with every mass set to 25 u, melted the middle of the stack at 5000 K, held it at 3200 K for 4.5 ps, cooled it to 1400 K in 9 ps and then to 100 K, and relaxed it. r²SCAN at 500 eV (PAW, Γ point, dipole correction) then relaxed it for up to 12 steps, towards 0.12 eV/Å. Atoms tagged 0 stayed where the potentials put them, and those tagged 2 moved as one body. The undoped stacks' and crystalline oxides' values were calculated beforehand in the DFT code, with the same PAW files. A threshold shift is the vacuum step of a blank, which is the same stack with a layer of HfO₂, less this stack's.", "check_against_measurements": "This method missed its check: for six elements, differences between mean shifts were 0.32 V off, where 0.25 was allowed and predicting no change gives 0.44. That supports a large change's direction, and not its size. The other quantities are unchecked. Measured with Sr alone, in other stacks: the most negative of five caps of unknown dose (Kirsch et al., Applied Physics Letters, 2008), whose shifts were 0.25 to 0.6 V in size (Sivasubramani et al., VLSI Symposium 2007).", "limits": "There is no silicon channel, gate metal or fixed charge, and the layer was put at the interface by hand. The potentials have no explicit long-range electrostatics. PET-MAD's energies favour large dipoles more than r²SCAN's do, so it probably exaggerates differences between layers. The slab's free faces can set its gap. The melt's height is fixed by an assumed volume for each oxide, which the added thickness mostly repeats.", "note": "This is one small glass. Its step scatters from glass to glass by 0.6 to 1.2 V, depending on the layer, so only the mean of many is a prediction. A state's shares are as the DFT code divides it among the atoms, and another division would give other shares.", "zero_of_the_shifts": "The blank only adds HfO₂ to HfO₂, which should shift nothing, yet its vacuum step lies 0.26 ± 0.05 V from that of the stack with no layer, for an unknown cause. So the zero of these shifts is unsure by about that much, and those from the blank were mostly more negative than the measured ones.", "threshold_shift_of_all_cells_V": {"mean": -0.976, "standard_error": 0.083, "cells": 127, "mean_from_the_stack_with_no_layer": -0.716}, "r2SCAN": {"vacuum_step_hafnia_less_silica_eV": -0.911, "slab_gap_eV": 4.458, "highest_filled_state_shares": {"O": 0.95, "Si": 0.0, "Hf": 0.04, "Sr": 0.0, "La": 0.0}, "lowest_empty_state_shares": {"O": 0.46, "Si": 0.03, "Hf": 0.38, "Sr": 0.05, "La": 0.08}, "threshold_shift_V": -0.682, "largest_force_left_eV_per_angstrom": 0.078, "dopants": {"La": {"effective_coordination_number": 5.11, "oxygen_bond_angstrom": 2.406, "share_of_its_oxygens_on_Si": 0.29, "share_of_its_oxygens_on_Hf": 0.76}, "Sr": {"effective_coordination_number": 4.99, "oxygen_bond_angstrom": 2.488, "share_of_its_oxygens_on_Si": 0.89, "share_of_its_oxygens_on_Hf": 0.33}}, "Si_O_Si_bridges": 41, "oxygens_on_one_Si": 14, "O_O_bonds": 0}, "structure_from_the_learned_potentials": {"cell_angstrom": [10.5, 10.5, 29.0], "elements": "O O O Si O Si O Si O O O Si Si O Si O Si O O Si O O O Si Si O O O Si Si O Si O Si O Si O Si O Si O O Si O Si O O O O Si O O O O O O O O O O Si O Si O Si O O O O O Si O O O O O Hf O Hf Hf Hf Hf O O O O Hf O O Hf O O Hf O O Hf O O Hf O O O Hf O O O O Hf O Hf Hf O O O Hf O Hf O Hf O Hf O O Hf O O O O O O O O O O Hf Hf O Hf O Hf O O Hf O O O O O Sr Sr La Sr O La O La O La O Sr O O", "tags": "000101100101110000010110110111000110101010011011010010101100001101010001111121112211212122222212221121112121221222111212111222212112112122122112111111111111111111", "positions_angstrom": [[5.747, 2.725, 7.512], [1.735, 3.892, 5.544], [0.318, 4.396, 7.69], [6.06, 3.363, 8.992], [6.294, 5.914, 7.372], [3.228, 4.242, 14.693], [1.368, 3.701, 9.934], [0.259, 4.372, 6.063], [9.318, 0.576, 5.282], [9.696, 7.368, 12.369], [5.131, 6.697, 5.276], [8.778, 10.297, 10.958], [0.753, 4.939, 9.152], [10.062, 5.592, 10.151], [8.843, 1.992, 5.942], [10.344, 5.91, 5.66], [7.461, 5.685, 8.474], [9.013, 8.357, 5.922], [1.593, 8.544, 7.646], [6.396, 1.752, 11.597], [6.5, 4.325, 5.321], [5.673, 8.889, 9.657], [0.584, 8.929, 14.204], [5.953, 2.95, 5.923], [1.714, 7.795, 9.093], [6.375, 7.827, 12.025], [3.918, 0.04, 8.509], [9.146, 3.391, 13.787], [0.162, 6.761, 11.192], [4.286, 8.929, 8.865], [9.634, 3.344, 5.452], [9.035, 6.769, 6.124], [1.346, 0.962, 8.314], [7.609, 2.911, 13.996], [3.975, 2.875, 14.24], [6.416, 5.857, 5.743], [9.587, 9.956, 12.318], [2.049, 9.017, 6.163], [2.542, 1.968, 12.251], [10.226, 0.905, 8.345], [7.12, 6.581, 9.798], [4.352, 7.884, 7.615], [3.193, 3.701, 6.272], [1.77, 6.198, 8.845], [6.819, 8.042, 10.486], [0.735, 9.336, 5.306], [3.062, 8.405, 9.782], [6.953, 3.031, 12.448], [9.304, 1.963, 7.511], [3.639, 1.523, 13.329], [8.743, 6.346, 7.696], [9.842, 10.011, 7.618], [0.547, 8.03, 10.196], [4.4, 3.028, 5.359], [7.486, 0.572, 11.632], [3.531, 5.275, 6.753], [4.924, 4.246, 9.624], [3.265, 4.427, 16.314], [7.236, 1.981, 5.607], [2.794, 10.474, 6.271], [9.833, 9.723, 6.018], [7.792, 6.409, 5.168], [9.712, 8.705, 13.384], [6.166, 2.066, 10.03], [3.943, 6.858, 6.379], [9.65, 0.733, 9.906], [7.516, 4.09, 8.791], [8.16, 8.967, 10.285], [2.828, 7.73, 5.566], [3.059, 2.506, 7.394], [2.815, 0.906, 7.624], [5.055, 1.223, 12.371], [9.156, 2.724, 16.532], [2.372, 7.904, 20.204], [6.736, 3.952, 14.861], [7.235, 2.617, 18.011], [0.554, 5.623, 23.401], [5.572, 0.354, 19.429], [9.068, 3.867, 18.3], [10.417, 3.752, 15.385], [2.305, 8.287, 22.296], [7.553, 5.624, 23.401], [5.806, 2.818, 20.276], [0.359, 9.956, 18.977], [7.555, 6.876, 21.818], [4.292, 8.174, 17.996], [9.303, 8.287, 22.299], [9.04, 5.308, 19.744], [7.552, 4.152, 22.013], [5.8, 3.036, 22.303], [0.553, 9.402, 22.014], [9.302, 4.476, 23.828], [7.555, 0.371, 23.407], [7.551, 1.625, 21.826], [3.961, 5.534, 14.039], [0.554, 0.37, 23.408], [5.808, 9.724, 23.829], [2.303, 4.473, 23.831], [8.48, 6.861, 15.988], [1.314, 1.934, 17.845], [7.556, 9.404, 22.01], [10.026, 7.536, 17.294], [7.907, 1.044, 16.578], [6.307, 10.226, 16.466], [5.798, 1.668, 23.78], [7.456, 1.4, 14.59], [2.302, 6.916, 23.769], [7.488, 6.651, 19.613], [5.803, 6.918, 23.771], [4.052, 5.623, 23.399], [4.091, 1.685, 19.744], [4.05, 4.15, 22.011], [9.301, 9.722, 23.832], [9.305, 1.666, 23.78], [0.974, 1.171, 19.668], [5.749, 5.696, 19.123], [2.349, 3.726, 18.073], [2.301, 1.663, 23.782], [9.3, 9.133, 18.233], [5.801, 4.478, 23.825], [4.066, 6.989, 19.596], [9.455, 10.346, 16.511], [7.45, 7.926, 17.919], [2.301, 3.033, 22.306], [0.553, 6.875, 21.816], [4.054, 6.876, 21.816], [2.306, 9.721, 23.826], [9.118, 8.062, 20.058], [9.306, 6.916, 23.773], [5.901, 8.096, 20.144], [2.692, 0.319, 19.809], [0.553, 1.623, 21.824], [2.772, 5.527, 18.937], [7.882, 0.063, 18.572], [9.301, 3.035, 22.305], [5.897, 9.267, 18.194], [4.05, 1.624, 21.824], [5.806, 8.287, 22.297], [4.14, 2.792, 18.079], [4.056, 0.37, 23.407], [4.058, 9.403, 22.013], [0.391, 4.459, 17.543], [7.298, 1.577, 19.766], [0.553, 4.15, 22.014], [3.449, 0.26, 14.287], [6.595, 6.662, 15.237], [9.794, 5.719, 15.1], [2.286, 2.937, 20.102], [1.642, 6.794, 14.135], [3.372, 2.564, 10.131], [1.335, 0.225, 15.787], [6.242, 9.683, 14.012], [8.492, 8.432, 14.432], [6.126, 5.757, 13.299], [1.644, 4.366, 14.327], [5.732, 4.464, 17.084], [7.955, 5.32, 17.382], [0.632, 6.621, 19.411], [9.254, 2.455, 19.882], [0.625, 3.449, 12.182], [0.782, 2.003, 14.876], [1.348, 6.025, 11.959]]}, "structure_after_r2SCAN": {"cell_angstrom": [10.5, 10.5, 29.0], "elements": "O O O Si O Si O Si O O O Si Si O Si O Si O O Si O O O Si Si O O O Si Si O Si O Si O Si O Si O Si O O Si O Si O O O O Si O O O O O O O O O O Si O Si O Si O O O O O Si O O O O O Hf O Hf Hf Hf Hf O O O O Hf O O Hf O O Hf O O Hf O O Hf O O O Hf O O O O Hf O Hf Hf O O O Hf O Hf O Hf O Hf O O Hf O O O O O O O O O O Hf Hf O Hf O Hf O O Hf O O O O O Sr Sr La Sr O La O La O La O Sr O O", "tags": "000101100101110000010110110111000110101010011011010010101100001101010001111121112211212122222212221121112121221222111212111222212112112122122112111111111111111111", "positions_angstrom": [[5.747, 2.725, 7.512], [1.735, 3.892, 5.544], [0.318, 4.396, 7.69], [6.092, 3.348, 8.982], [6.294, 5.914, 7.372], [3.618, 4.337, 14.463], [1.508, 3.694, 9.86], [0.259, 4.372, 6.063], [9.318, 0.576, 5.282], [9.666, 7.329, 12.251], [5.131, 6.697, 5.276], [8.871, 10.269, 10.886], [0.832, 4.926, 9.127], [10.133, 5.54, 10.122], [8.843, 1.992, 5.942], [10.344, 5.91, 5.66], [7.461, 5.685, 8.474], [9.013, 8.357, 5.922], [1.593, 8.544, 7.646], [6.571, 1.762, 11.501], [6.5, 4.325, 5.321], [5.708, 8.907, 9.606], [0.789, 8.875, 13.978], [5.953, 2.95, 5.923], [1.741, 7.788, 9.082], [6.511, 7.969, 11.972], [3.918, 0.04, 8.509], [9.402, 3.578, 13.574], [0.2, 6.737, 11.136], [4.299, 8.932, 8.859], [9.634, 3.344, 5.452], [9.035, 6.769, 6.124], [1.346, 0.962, 8.314], [7.922, 2.97, 13.78], [4.206, 2.874, 14.106], [6.416, 5.857, 5.743], [9.726, 9.914, 12.196], [2.049, 9.017, 6.163], [2.741, 1.881, 12.152], [10.226, 0.905, 8.345], [7.141, 6.592, 9.799], [4.352, 7.884, 7.615], [3.193, 3.701, 6.272], [1.824, 6.198, 8.806], [6.889, 8.1, 10.412], [0.735, 9.336, 5.306], [3.084, 8.4, 9.782], [7.22, 3.056, 12.251], [9.304, 1.963, 7.511], [3.859, 1.526, 13.23], [8.743, 6.346, 7.696], [9.842, 10.011, 7.618], [0.541, 8.016, 10.135], [4.4, 3.028, 5.359], [7.596, 0.532, 11.57], [3.531, 5.275, 6.753], [4.971, 4.219, 9.64], [3.74, 4.634, 16.059], [7.236, 1.981, 5.607], [2.794, 10.474, 6.271], [9.833, 9.723, 6.018], [7.792, 6.409, 5.168], [9.873, 8.664, 13.25], [6.256, 2.014, 9.944], [3.943, 6.858, 6.379], [9.708, 0.773, 9.894], [7.516, 4.09, 8.791], [8.234, 8.991, 10.135], [2.828, 7.73, 5.566], [3.059, 2.506, 7.394], [2.815, 0.906, 7.624], [5.272, 1.243, 12.322], [9.585, 2.832, 16.316], [2.866, 8.043, 19.905], [7.01, 3.928, 14.686], [7.691, 2.747, 17.772], [1.046, 5.763, 23.1], [6.029, 0.485, 19.172], [9.536, 3.981, 18.092], [10.763, 3.92, 15.166], [2.797, 8.428, 21.996], [8.045, 5.764, 23.1], [6.27, 2.952, 19.981], [0.851, 10.133, 18.566], [8.046, 7.016, 21.517], [4.8, 8.234, 17.695], [9.795, 8.427, 21.999], [9.568, 5.431, 19.532], [8.043, 4.292, 21.713], [6.292, 3.176, 22.002], [1.044, 9.543, 21.713], [9.794, 4.616, 23.528], [8.046, 0.512, 23.106], [8.043, 1.766, 21.525], [4.38, 5.526, 13.666], [1.045, 0.511, 23.107], [6.3, 9.865, 23.528], [2.795, 4.614, 23.53], [8.836, 6.976, 15.841], [1.76, 2.078, 17.535], [8.048, 9.545, 21.709], [10.478, 7.647, 17.044], [8.291, 1.174, 16.338], [6.666, 10.402, 16.256], [6.29, 1.808, 23.479], [7.873, 1.452, 14.342], [2.793, 7.056, 23.468], [7.99, 6.748, 19.334], [6.295, 7.059, 23.47], [4.544, 5.764, 23.098], [4.562, 1.821, 19.45], [4.542, 4.291, 21.71], [9.793, 9.863, 23.531], [9.797, 1.806, 23.479], [1.444, 1.308, 19.37], [6.234, 5.815, 18.954], [2.815, 3.859, 17.781], [2.792, 1.804, 23.481], [9.764, 9.26, 17.964], [6.292, 4.618, 23.524], [4.551, 7.096, 19.328], [9.787, 10.429, 16.203], [7.915, 8.059, 17.632], [2.793, 3.174, 22.005], [1.045, 7.016, 21.515], [4.545, 7.016, 21.515], [2.798, 9.862, 23.526], [9.607, 8.21, 19.77], [9.797, 7.057, 23.472], [6.394, 8.244, 19.851], [3.153, 0.464, 19.537], [1.045, 1.764, 21.523], [3.267, 5.649, 18.651], [8.333, 0.175, 18.317], [9.793, 3.176, 22.004], [6.35, 9.376, 17.968], [4.542, 1.765, 21.523], [6.298, 8.428, 21.996], [4.58, 2.892, 17.76], [4.547, 0.511, 23.106], [4.55, 9.544, 21.712], [0.836, 4.583, 17.282], [7.748, 1.692, 19.495], [1.045, 4.291, 21.713], [3.699, 0.251, 14.186], [6.926, 6.57, 15.199], [10.11, 5.843, 14.892], [2.752, 3.08, 19.791], [2.121, 6.928, 13.928], [3.477, 2.484, 10.053], [1.564, 0.367, 15.492], [6.448, 9.823, 13.881], [8.669, 8.484, 14.327], [6.597, 5.854, 13.136], [2.022, 4.512, 14.181], [6.165, 4.628, 16.859], [8.392, 5.471, 17.285], [1.122, 6.751, 19.113], [9.742, 2.57, 19.62], [0.874, 3.41, 12.119], [1.039, 2.16, 14.51], [1.443, 6.092, 11.878]]}, "run_times": ["melt and quench of 2 cells with the learned potential PET-MAD, 64 runs (162 atoms): 2,197 to 5,242 s each on 4 vCPUs (AMD EPYC, Intel Xeon).", "r²SCAN relaxation, 128 runs (162 atoms): 117 to 1,333 s each on 16 vCPUs (AMD EPYC, Intel Xeon).", "HSE06 single point, 4 runs (162 atoms): 443 to 691 s each on 16 vCPUs (AMD EPYC)."]}